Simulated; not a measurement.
{"formula": "Ba4In6O13", "space_group": "Iba2", "property": "spin–orbit splittings at the band edges", "method": {"name": "r²SCAN with spin–orbit coupling", "program": "dft", "known_error": "In our tests on 11 semiconductors with no atom heavier than tellurium, r²SCAN's split-off energies were typically 5% under the measured ones (in Carrier and Wei, arXiv:cond-mat/0403409), while its gaps are usually too narrow, and its spin splittings have had only one test against measurement (Sakano et al., arXiv:1205.3005)."}, "notes": ["The bands, and so the gap, were made self-consistent with spin–orbit coupling, with no atom moved.", "Coordinates of k are in the reciprocal axes of the conventional cell.", "The remaining notes are on the crystal's structure and ground state.", "The gap of an oxide of Zn, Cd, In or tetravalent Sn in r²SCAN is often half the real one."], "structure": {"cell": {"a": 11.88, "b": 21.009, "c": 5.822}, "sites": [["Ba", "8c", 0.1234, 0.3362, 0], ["Ba", "8c", 0.1313, 0.1559, 0.007], ["In", "8c", 0.1061, 0.4523, 0.5023], ["In", "8c", 0.124, 0.2471, 0.5014], ["In", "8c", 0.1284, 0.0368, 0.5635], ["O", "4a", 0, 0, 0.2895], ["O", "8c", 0.0035, 0.2404, 0.7581], ["O", "8c", 0.0774, 0.4545, 0.8696], ["O", "8c", 0.117, 0.3547, 0.4813], ["O", "8c", 0.1322, 0.1319, 0.4981], ["O", "8c", 0.2195, 0.0351, 0.8968], ["O", "8c", 0.2492, 0.2472, 0.2497]], "relaxed_in": "r²SCAN", "starting_structure": "a calculated one from the Materials Project"}, "values": {"r²SCAN_gap_without_the_coupling_eV": 0.88, "r²SCAN_gap_with_the_coupling_eV": 0.88, "valence_top_at": "zone-boundary point k = (0, 1, 0)", "conduction_bottom_at": "Γ", "valence_spin_splitting_meV": 0, "valence_spin_splitting_coefficient_α_eV_Å": "under 0.05", "conduction_spin_splitting_meV": 0, "conduction_spin_splitting_coefficient_α_eV_Å": "under 0.05"}, "ground_state": {"method": "r²SCAN", "program": "dft", "energy_above_hull_meV_per_atom": 32, "magnetic_order": "none"}, "notes_on_the_results": {"notes": ["Without the coupling, neither edge is a threefold level that lies clear of the other bands, so no split-off energy is given.", "Spins at the valence edge: the band's two branches lie within 1 meV of each other. Near the zone-boundary point k = (0, 1, 0) they have no splitting that is linear in k, or one with a coefficient under 0.05 eV Å.", "Spins at the conduction edge: the band's two branches lie within 1 meV of each other. Near Γ they have no splitting that is linear in k, or one with a coefficient under 0.05 eV Å."]}, "run_times": {"this_property": ["r²SCAN+SOC single point with band energies (46 atoms, 24 k-points, with a search for the band edges over many further k-points): 4.3 min on 16 vCPUs (AMD EPYC)."]}}